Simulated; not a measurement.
{"formula": "La2Fe2Al", "space_group": "P4/mbm", "property": "Bader charges", "method": {"name": "r²SCAN, with Bader's analysis of the density", "program": "our DFT code", "known_error": "In our tests on over 100 crystals, our DFT code's and VASP's mean charges of an element differed by 0.01 e in the median, and by about 0.3 e at most, in perchlorates, where our DFT code's match a calculation with all the electrons."}, "notes": ["A Bader charge is not an oxidation state: in a salt it's usually smaller, and in an alloy it also counts how the atoms share the space.", "Our own script averages the atoms' charges, and gives any maximum of the density on a bond between two like atoms of a non-metal or metalloid to those atoms.", "Electrons between the atoms, as in an electride, count as an atom's unless the density has a maximum there.", "The remaining notes are on the crystal's structure and ground state.", "r²SCAN puts the magnetic metals Cr, Fe and Co too low in energy beside many of their compounds, so one that has been made can seem unstable, most of all where that element is among its competing phases.", "r²SCAN can give a metal moments that are too large, or that the real one lacks, and can choose the wrong order."], "caution": "The crystal's structure or ground state is in some doubt; see the notes after the results.", "values": {"mean_charges_e": {"La": 1.06, "Fe": -0.8, "Al": -0.52}, "mean_basin_volumes_Å3": {"La": 23.6, "Fe": 20.4, "Al": 24.1}}, "structure": {"cell": {"a": 7.092, "c": 4.457}, "sites": [["La", "4g", 0.1857, 0.6857, 0], ["Fe", "4h", 0.383, 0.883, 0.5], ["Al", "2b", 0, 0, 0.5]], "relaxed_in": "r²SCAN", "starting_structure": "a guess, made by putting other elements into a known structure and scaling its cell"}, "ground_state": {"method": "r²SCAN", "program": "our DFT code", "energy_above_hull_meV_per_atom": 235, "magnetic_order": "ferromagnetic", "kind_of_order_is_decided_in_this_method": false}, "notes_on_the_results": {"notes": ["The remaining notes are on the crystal's structure and ground state.", "The crystal's relaxation moved far from the starting structure.", "The magnetic order is undecided, since the lowest states are too close to rank with confidence."]}, "run_times": {"this_property": ["Our DFT code, r²SCAN single point with Bader charges (10 atoms, 384 k-points, spin-polarised): 40 s on 16 vCPUs (Intel Xeon)."]}}